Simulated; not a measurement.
{"formula": "Ba3MnRu2O9", "space_group": "P-3m1", "property": "refractive index and optical absorption", "method": {"name": "r²SCAN+U by independent particles, moved to HSE06's gap, without excitons, local fields, phonons or spin–orbit coupling", "program": "dft", "known_error": "We have no test on magnets, and in our tests on 54 other crystals with direct gaps over 1.2 eV, it missed the refractive index measured below the gap by 3% on average."}, "notes": ["In a magnet one shift for all transitions is crude, and those within an ion's own shell, which colour many such crystals, are missing.", "The onsets share the error of HSE06's gap. In our tests on 44 magnetic insulators of 3d metals, HSE06 missed the measured gap, mostly an edge of absorption, by 0.7 eV on average, and was usually too wide.", "The remaining notes are on the crystal's structure and ground state.", "r²SCAN+U can choose the wrong magnetic order, or give one to a crystal that really has none."], "caution": "Some of these results are doubtful; see the notes after them.", "values": {"refractive_index_at_long_wavelengths": 2.66, "electronic_permittivity": 7.07, "refractive_index_at_589_nm": 3.28, "refractive_index_at_589_nm_by_polarisation": {"across c": 3.24, "along c": 3.37}, "birefringence_at_long_wavelengths": 0.009, "birefringence_at_589_nm": 0.133, "abbe_number": null, "onset_of_direct_absorption_at_1_per_μm_eV": 2.07, "onset_above_band_gap_eV": 0.13, "onset_of_direct_absorption_at_10_per_μm_eV": 2.44, "direct_absorption_at_589_nm_per_μm": 2.4, "efficiency_of_an_ideal_solar_cell_0.5_μm_thick_by_direct_absorption_percent": 20.2}, "structure": {"cell": {"a": 5.725, "c": 7.025}, "sites": [["Ba", "1a", 0, 0, 0], ["Ba", "2d", "1/3", "2/3", 0.3335], ["Mn", "1b", 0, 0, 0.5], ["Ru", "2d", "1/3", "2/3", 0.8316], ["O", "3e", 0.5, 0, 0], ["O", "6i", 0.1744, 0.8256, 0.6782]], "relaxed_in": "r²SCAN+U (U = 1.7 eV on Mn)", "starting_structure": "a calculated one from the Alexandria database"}, "ground_state": {"method": "r²SCAN+U", "program": "dft", "energy_above_hull_meV_per_atom": 0, "magnetic_order": "antiferromagnetic"}, "notes_on_the_results": {"notes": ["Every transition is moved up by 0.80 eV, which makes the least direct gap 1.94 eV, as in HSE06. That is also its band gap.", "The transition across r²SCAN+U's least direct gap is forbidden or nearly so: its Kane energy 2|p|²/m is under 0.01 eV. The first transition at that point whose mean Kane energy is 1 eV or more lies 1.74 eV higher.", "Some polarisation reaches 1 per μm at 2.05 eV, and at 2.13 eV all of them do, a spread of 0.08 eV. By axis, it is first reached at 2.13 eV across c and 2.05 eV along c.", "Up to 9 eV, the mean ε₂, smoothed by 0.1 eV, has 5 peaks, of which the lowest in energy and the most prominent are 6.0 at 2.6 eV, 6.1 at 3.1 eV, 13 at 3.9 eV and 6.3 at 7.4 eV.", "Light of 589 nm lies above the direct gap, so the index there is the real part of a complex one, which we haven't tested and which can change fast with the wavelength. The mean index rises by 0.2660 from 656 to 486 nm, for an Abbe number of 8.6, which doesn't count, since the crystal absorbs at or near those wavelengths.", "Sunlight (AM1.5G) offers 15.9 mA/cm² above the band gap of 1.94 eV, of which a film 500 nm thick on a mirror, with no reflection at its front, absorbs 13.4. With only the radiative loss of a perfect absorber with that gap, a film's efficiency would be 20.2%.", "HSE06 can hold up moments and open a false gap in a compound of a 4d or 5d metal that is really a metal, as many ruthenates and molybdates are.", "The remaining notes are on the crystal's structure and ground state.", "The crystal has moments on Ru, which has no U, and in our tests on such compounds the gap in r²SCAN+U was typically a third of HSE06's.", "The ground state leaves out spin–orbit coupling, which is strong on Ru, and can change or remove the moments, and with them the order and any gap."]}, "run_times": {"this_property": ["HSE06 single point with band energies (30 atoms, 36 k-points, bands at 3 k-points, spin-polarised): 79 s on 16 vCPUs (AMD EPYC).", "r²SCAN+U single point with independent-particle optics (30 atoms, 144 k-points, 278 bands, k·p interpolation between the k-points, spin-polarised): 2.1 min on 16 vCPUs (Intel Xeon).", "r²SCAN+U single point with independent-particle optics (30 atoms, 144 k-points, 1 k-point for the optics, 99 empty bands, spin-polarised): 39 s on 16 vCPUs (AMD EPYC).", "Together these used 66 vCPU-minutes."]}}